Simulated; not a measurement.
{"formula": "Rh3Ga5", "space_group": "P-1", "property": "orbital make-up of the electronic states", "method": {"name": "r²SCAN, with Löwdin's projections of the states", "program": "our DFT code", "known_error": "In our tests on 61 crystals, our DFT code and VASP agreed within 0.05 eV on a centre and 1 point on a share nine times in ten, but another choice of orbitals often changes a share by 10 to 60% of itself, and typically moves a centre by 0.1 eV, or by 0.3 for an early metal's d and 0.7 for a metal's p."}, "notes": ["Our DFT code projects the states on free atoms' orbitals, made orthogonal by Löwdin's method, and our own script averages over energy, so counts and shares are approximate.", "A shell's centre is the mean energy of the middle 80% of its filled states, over all its element's atoms, and its marks are the means around their 10% and 90% points. Its count includes its share of the bonds, so a formally empty shell has one too.", "Energies are from the Fermi level, and states are counted down to −12 eV, or −17 for Ga 4s and Ga 4p. A shell may have gaps between its marks, so its centre is a mean and needn't be a level. Weight in a distant band can pull a mark far out, and the centre too.", "Densities of states are of both spins, and are converged to about 5%, except beside narrow peaks and in dips. Those at the Fermi level are averaged over about 0.1 eV, so beside a steep edge they take in its tail.", "The rest of the states lies in shells that aren't named, such as most elements' outer s, or in no orbital, as between the atoms. Most metals' empty p shells aren't projected on, so their neighbours' counts and shares take in part of that weight."], "caution": "The crystal's structure or ground state is in some doubt; see the notes after the results.", "values": {"filled_shells": {"Rh 4d": {"electrons_per_atom": 8.4, "centre_eV": -3.13, "lower_mark_eV": -5.4, "upper_mark_eV": -1.5}, "Ga 4s": {"electrons_per_atom": 1.0, "centre_eV": -7.13, "lower_mark_eV": -10.1, "upper_mark_eV": -2.9}, "Ga 4p": {"electrons_per_atom": 2.0, "centre_eV": -4.28, "lower_mark_eV": -8.8, "upper_mark_eV": -1.1}}, "states_at_the_fermi_level_per_eV_per_atom": 0.24, "mean_states_per_eV_per_atom_in_ranges_from_the_fermi_level": {"−1.5 to 0 eV": 0.33, "−0.3 to 0 eV": 0.16, "0 to 0.3 eV": 0.34, "0 to 1.5 eV": 0.31}, "shares_at_the_fermi_level_percent": {"Rh 4d": 59, "Ga 4p": 31, "Ga 4s": 7, "the rest": 3}, "states_at_the_fermi_level_per_eV_per_atom_of_its_element": {"Rh 4d": 0.37, "Ga 4s": 0.026, "Ga 4p": 0.12}}, "structure": {"cell": {"a": 4.967, "b": 6.655, "c": 7.898, "alpha": 100.95, "beta": 104.69, "gamma": 101.42}, "sites": [["Rh", "2i", 0.0452, 0.3042, 0.4224], ["Rh", "2i", 0.1355, 0.3271, 0.0499], ["Rh", "2i", 0.3486, 0.0136, 0.2244], ["Ga", "2i", 0.0503, 0.6402, 0.2727], ["Ga", "2i", 0.1809, 0.9737, 0.8726], ["Ga", "2i", 0.273, 0.0392, 0.5355], ["Ga", "2i", 0.4149, 0.6781, 0.0478], ["Ga", "2i", 0.4595, 0.5948, 0.6524]], "relaxed_in": "r²SCAN", "starting_structure": "a calculated one from the Materials Project"}, "ground_state": {"method": "r²SCAN", "program": "our DFT code", "energy_above_hull_meV_per_atom": 0, "magnetic_order": "none"}, "notes_on_the_results": {"notes": ["Within 1.5 eV of the Fermi level the density of states, per eV and atom and averaged over about 0.1 eV, is highest (0.59) at the lower end of that range. Within 1.5 eV of the Fermi level it is lowest (0.16) at −0.20 eV.", "The remaining notes are on the crystal's structure and ground state.", "Learned potentials relaxed some other structures of this formula and put them higher, and DFT didn't calculate them, so one may still be lower."]}, "run_times": {"this_property": ["Our DFT code, r²SCAN single point with density of states (16 atoms, 240 k-points, 1,386-point k-mesh for the density of states): 2.4 min on 16 vCPUs (AMD EPYC)."]}}